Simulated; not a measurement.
{"formula": "ScAlIrO6", "space_group": "P-31c", "property": "band gap", "method": {"name": "HSE06, without phonons or spin–orbit coupling", "program": "dft", "known_error": "In our one test on a magnet of a 4d or 5d metal HSE06's gap was about 2 eV wider than the measured one, and in 44 magnetic insulators of 3d metals it missed by 0.7 eV on average."}, "notes": ["Whether the gap is direct is judged in the zone of the magnetic cell, which is 4 times as large as the crystal's primitive cell and folds its bands.", "Spin–orbit coupling, which is left out, may change this gap.", "The remaining notes are on the crystal's structure and ground state.", "The magnetic orders were compared without spin–orbit coupling, which is strong on Ir, and can change which is lowest.", "r²SCAN can choose the wrong magnetic order, or give one to a crystal that really has none."], "caution": "The crystal's structure or ground state is in some doubt; see the notes after the results.", "structure": {"cell": {"a": 4.949, "c": 9.062}, "sites": [["Sc", "2b", 0, 0, 0], ["Al", "2c", "1/3", "2/3", 0.25], ["Ir", "2d", "2/3", "1/3", 0.25], ["O", "12i", 0.005, 0.3534, 0.1365]], "relaxed_in": "r²SCAN", "starting_structure": "a calculated one from the Alexandria database"}, "values": {"band_gap_eV": 1.74, "gap_type": "indirect", "least_direct_gap_eV": 1.79, "band_gap_with_spin_orbit_eV": null}, "ground_state": {"method": "r²SCAN", "program": "dft", "energy_above_hull_meV_per_atom": 56, "band_gap_eV": 0.66, "band_gap_with_spin_orbit_eV": 0.51, "magnetic_order": "antiferromagnetic", "kind_of_order_is_decided_in_this_method": false}, "notes_on_the_results": {"notes": ["HSE06 with spin–orbit coupling isn't set up here for magnets. The change that the coupling makes in r²SCAN would leave a gap of 1.59 eV, but what it does to this partly filled shell there needn't hold in HSE06.", "The remaining notes are on the crystal's structure and ground state.", "The magnetic order is undecided, since the states that were compared may fill their orbitals differently.", "The ground state's band edges weren't searched for again with spin–orbit coupling, so its gap with that may be too wide."]}, "run_times": {"this_property": ["HSE06 single point with band energies (72 atoms, 8 k-points, bands at 9 k-points, spin-polarised): 4.2 min on 32 vCPUs (AMD EPYC)."]}}